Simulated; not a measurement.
{"formula": "Y6CoGa2", "space_group": "P-62m", "property": "magnetic moments under pressure", "method": {"name": "r²SCAN, from cells of slightly less and more volume with the shape and atoms relaxed, at 0 K", "program": "dft", "known_error": "In our tests of r²SCAN on three strongly magnetic metals, the net moment's fall with pressure was within 12% of the measured one in two of them, but three times too small in YFe₂, and in 29 crystals whose d ln m/d ln V was 1 or more, another meta-GGA found no magnetic order in half, and typically differed by a factor of two in the rest."}, "notes": ["The remaining notes are on the crystal's structure and ground state.", "r²SCAN puts the magnetic metals Cr, Fe and Co too low in energy beside many of their compounds, so one that has been made can seem unstable, most of all where that element is among its competing phases.", "r²SCAN can give a metal moments that are too large, or that the real one lacks, and can choose the wrong order."], "caution": "Some of these results are doubtful; see the notes after them.", "values": {"log_moment_slope_with_log_volume": 1.43, "hydrostatic_bulk_modulus_GPa": 54.9}, "structure": {"cell": {"a": 8.356, "c": 3.83}, "sites": [["Y", "3f", 0.41, 0, 0], ["Y", "3g", 0.7593, 0, 0.5], ["Co", "1a", 0, 0, 0], ["Ga", "2d", "1/3", "2/3", 0.5]], "relaxed_in": "r²SCAN", "starting_structure": "a calculated one from the Alexandria database"}, "ground_state": {"method": "r²SCAN", "program": "dft", "energy_above_hull_meV_per_atom": 70, "magnetic_order": "ferrimagnetic"}, "notes_on_the_results": {"notes": ["With 2% less and more volume (steps of 0.02 in ln V), and the shape and atoms relaxed, in the same magnetic order, the pressure changes by +1.14 and −1.06 GPa, which is a bulk modulus of 54.9 GPa. Each 1% of volume changes a by 0.32% and c by 0.36%.", "The integral of the spin density's size, which is 0.54 μB per atom, changes by −3.06% when squeezed and by +2.67% when stretched, so d ln m/d ln V is 1.43. The net moment changes by +0.041 and −0.043 μB per formula unit.", "Its elastic constants didn't settle whether the structure is mechanically stable, and these results are for it with its symmetry kept.", "The remaining notes are on the crystal's structure and ground state.", "The search of magnetic orders also led to another form, with space group Pmc2_1 and 25.87 Å³ per atom, which is 3 meV per atom lower."]}, "run_times": {"this_property": ["r²SCAN relaxation in a fixed cell, 5 runs (9 atoms, 468 k-points, spin-polarised): from 21 s (2 steps) to 54 s (3 steps) on 16 vCPUs, summing to 3.1 min."]}}